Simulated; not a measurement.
{"formula": "BiSbS3", "space_group": "C2/m", "property": "refractive index and optical absorption", "method": {"name": "r²SCAN+rVV10 by independent particles, moved to HSE06's gap, without excitons, local fields, phonons or spin–orbit coupling", "program": "dft", "known_error": "In our tests on 54 crystals with direct gaps over 1.2 eV, it missed the refractive index measured below the gap by 3% on average, while Abbe numbers were about a quarter too high, and absorption near the edge was often only half the measured."}, "notes": ["Local fields would lower the index and the absorption most for light polarised perpendicular to its layers. In our tests on four layered semiconductors, that index less the one within the layers was 0.2 to 0.6 too high, so a large birefringence may be half the real one, and a small one many times too small or of the wrong sign. If p, d or f levels of Bi and Sb form a band edge, spin–orbit coupling mixes them, which can shrink the spread between polarisations.", "The onsets share the error of HSE06's gap. In our tests on 150 semiconductors to which it gave 1 to 4 eV, HSE06 missed the measured gap by 0.3 eV on average, and was up to about 1 eV too narrow in ionic ones.", "Coordinates of k are in the reciprocal axes of the conventional cell.", "The remaining notes are on the crystal's structure and ground state.", "Without spin–orbit coupling, a narrow gap in r²SCAN+rVV10 of a compound of Sb, Te, Hg or Tl can be too wide as well as too narrow."], "caution": "Some of these results are doubtful; see the notes after them.", "structure": {"cell": {"a": 17.034, "b": 3.859, "c": 7.879, "beta": 99.75}, "sites": [["Bi", "4i", 0.2234, 0, 0.2393], ["Sb", "4i", 0.4461, 0, 0.3], ["S", "4i", 0.0275, 0, 0.2209], ["S", "4i", 0.1825, 0, 0.5975], ["S", "4i", 0.3396, 0, 0.0383]], "relaxed_in": "r²SCAN+rVV10", "starting_structure": "a calculated one from the Alexandria database"}, "values": {"refractive_index_at_long_wavelengths": 3.5, "electronic_permittivity": 12.3, "refractive_index_at_589_nm": 4.28, "refractive_index_at_589_nm_by_polarisation": {"at 7° from a": 3.76, "nearly perpendicular to the ab plane": 4.4, "along b": 4.68}, "birefringence_at_long_wavelengths": 0.428, "birefringence_at_589_nm": 0.923, "abbe_number": null, "onset_of_direct_absorption_at_1_per_μm_eV": 1.46, "onset_above_band_gap_eV": 0.28, "onset_of_direct_absorption_at_10_per_μm_eV": 1.86, "direct_absorption_at_589_nm_per_μm": 26, "efficiency_of_an_ideal_solar_cell_0.5_μm_thick_by_direct_absorption_percent": 24.3}, "ground_state": {"method": "r²SCAN+rVV10", "program": "dft", "energy_above_hull_meV_per_atom": 89, "magnetic_order": "none"}, "notes_on_the_results": {"notes": ["Every transition is moved up by 0.24 eV, which makes the least direct gap 1.43 eV, as in HSE06. The band gap in HSE06 is 1.18 eV, and without phonons nothing is absorbed between the two.", "The transition across r²SCAN+rVV10's least direct gap, at the zone-boundary point k = (0, 0, 0.5), is allowed: its Kane energy 2|p|²/m is 1.26 eV, as a mean over polarisations.", "Some polarisation reaches 1 per μm at 1.43 eV, and at 1.65 eV all of them do, a spread of 0.22 eV. The first polarisation lies at 21° from a and the last along b, 90° apart.", "Up to 8 eV, the mean ε₂, smoothed, has a peak of 15 at 4.0 eV.", "Light of 589 nm lies above the direct gap, so the index there is the real part of a complex one, which we haven't tested and which can change fast with the wavelength. The mean index doesn't rise from 656 nm to 486, where it is 4.87 and 3.91, so it has no Abbe number.", "Sunlight (AM1.5G) offers 40.9 mA/cm² above the band gap of 1.18 eV, of which a film 500 nm thick on a mirror, with no reflection at its front, absorbs 30.0 by direct transitions. With only the radiative loss of a perfect absorber with that gap, a film's efficiency would be 24.3%.", "Spin–orbit coupling, which is left out, narrows the least direct gap by 0.27 eV, and may move the onsets by as much.", "The remaining notes are on the crystal's structure and ground state.", "Another structure of this formula, one from the Materials Project in space group Pnma, lies 87 meV per atom below the crystal."]}, "run_times": {"this_property": ["HSE06 single point with band energies (10 atoms, 80 k-points, bands at 9 k-points): 38 s on 16 vCPUs (AMD EPYC).", "r²SCAN+rVV10 single point with independent-particle optics, 2 runs (10 atoms, 144 k-points): 28 s (1 k-point for the optics, 16 empty bands) and 14 min (47 empty bands) on 4 vCPUs (AMD EPYC).", "Together these used 66 vCPU-minutes."]}}